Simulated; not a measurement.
{"material": "amorphous SiO₂/largely crystalline HfO₂ with an oxide layer of 75% Ge and 25% Ba", "family": "dipole layers between amorphous silica and largely crystalline hafnia", "design": {"dopant": "Ba", "codopant": "Ge", "share": 75}, "added_cations_1e14_per_cm2": {"Ba": 1.81, "Ge": 5.44}, "method": "Learned potentials made this structure. NEP89 quenched the two films, and PET-MAD relaxed them, and then, with every mass set to 25 u, melted the middle of the stack at 5000 K, held it at 3200 K for 4.5 ps, cooled it to 1400 K in 9 ps and then to 100 K, and relaxed it. r²SCAN at 500 eV (PAW, Γ point, dipole correction) then relaxed it for up to 12 steps, towards 0.12 eV/Å. Atoms tagged 0 stayed where the potentials put them, and those tagged 2 moved as one body. The undoped stacks' and crystalline oxides' values were calculated beforehand in the DFT code, with the same PAW files. A threshold shift is the vacuum step of a blank, which is the same stack with a layer of HfO₂, less this stack's.", "check_against_measurements": "This method missed its check: for six elements, differences between mean shifts were 0.32 V off, where 0.25 was allowed and predicting no change gives 0.44. That supports a large change's direction, and not its size. The other quantities are unchecked. No measured shift was compared for Ba. No measured shift was compared for Ge.", "limits": "There is no silicon channel, gate metal or fixed charge, and the layer was put at the interface by hand. The potentials have no explicit long-range electrostatics. PET-MAD's energies favour large dipoles more than r²SCAN's do, so it probably exaggerates differences between layers. The slab's free faces can set its gap. The melt's height is fixed by an assumed volume for each oxide, which the added thickness mostly repeats.", "note": "This is one small glass. Its step scatters from glass to glass by 0.6 to 1.2 V, depending on the layer, so only the mean of many is a prediction. A state's shares are as the DFT code divides it among the atoms, and another division would give other shares.", "zero_of_the_shifts": "The blank only adds HfO₂ to HfO₂, which should shift nothing, yet its vacuum step lies 0.26 ± 0.05 V from that of the stack with no layer, for an unknown cause. So the zero of these shifts is unsure by about that much, and those from the blank were mostly more negative than the measured ones.", "threshold_shift_of_all_cells_V": {"mean": -0.513, "standard_error": 0.077, "cells": 126, "mean_from_the_stack_with_no_layer": -0.243}, "r2SCAN": {"vacuum_step_hafnia_less_silica_eV": -1.427, "slab_gap_eV": 3.859, "highest_filled_state_shares": {"O": 0.95, "Si": 0.0, "Hf": 0.04, "Ge": 0.01, "Ba": 0.0}, "lowest_empty_state_shares": {"O": 0.4, "Si": 0.0, "Hf": 0.59, "Ge": 0.0, "Ba": 0.0}, "threshold_shift_V": 0.16, "largest_force_left_eV_per_angstrom": 0.111, "dopants": {"Ba": {"effective_coordination_number": 5.35, "oxygen_bond_angstrom": 2.724, "share_of_its_oxygens_on_Si": 0.27, "share_of_its_oxygens_on_Hf": 0.64}, "Ge": {"effective_coordination_number": 3.96, "oxygen_bond_angstrom": 1.756, "share_of_its_oxygens_on_Si": 0.39, "share_of_its_oxygens_on_Hf": 0.57}}, "Si_O_Si_bridges": 42, "oxygens_on_one_Si": 12, "O_O_bonds": 0}, "structure_from_the_learned_potentials": {"cell_angstrom": [10.5, 10.5, 29.0], "elements": "O O Si O O O O O O Si Si O Si Si Si O O O Si O O O Si O O O Si Si O O Si O O O Si O Si O O Si O O O O O Si O Si O Si Si O O Si Si Si O O O O O Si O O O O Si Si O O O O Hf O O Hf Hf O O Hf O O O Hf O O O O O O O O O Hf O O O Hf Hf O O Hf O Hf O O Hf O Hf O Hf O O O Hf O Hf Hf O O O O O Hf Hf O Hf Hf Hf Hf O O O O O O Hf O O O O Hf O O O Ge O O Ba Ge O O O O Ge O Ge Ge O O Ba O O Ge O O", "tags": "0111101110000010111110111110000101101110001000100110001101101110110101012112212111112221121122221122211112222121211112222211211211111122112222221111111111111111111111", "positions_angstrom": [[4.499, 5.243, 8.037], [2.208, 2.646, 9.414], [6.455, 3.412, 13.231], [7.92, 8.993, 14.392], [2.613, 5.99, 9.878], [5.368, 9.921, 7.867], [4.365, 6.826, 13.571], [0.148, 10.364, 10.277], [8.049, 5.896, 10.936], [0.792, 3.009, 8.687], [7.914, 2.068, 6.413], [8.447, 5.785, 8.546], [2.76, 0.124, 5.673], [0.438, 2.083, 5.902], [9.084, 6.396, 9.842], [2.792, 8.955, 5.259], [2.261, 3.296, 11.927], [9.272, 8.016, 9.731], [1.688, 4.358, 12.991], [9.285, 8.92, 12.135], [0.034, 5.743, 10.106], [0.823, 3.657, 5.518], [3.477, 10.159, 11.17], [5.992, 1.018, 9.9], [6.808, 7.629, 12.37], [8.384, 0.959, 10.326], [2.366, 0.032, 13.926], [3.788, 9.513, 8.06], [1.086, 4.467, 7.968], [6.609, 2.054, 5.408], [2.963, 7.455, 6.09], [5.008, 6.498, 10.559], [4.731, 3.863, 5.783], [7.037, 2.419, 12.064], [4.134, 5.418, 9.659], [4.02, 1.155, 5.254], [3.166, 2.761, 10.699], [1.46, 5.818, 12.296], [4.607, 9.116, 11.74], [8.201, 5.135, 7.089], [9.337, 1.757, 5.66], [6.716, 5.608, 6.52], [10.059, 1.489, 12.241], [8.079, 3.522, 7.117], [2.84, 0.066, 7.292], [6.01, 0.874, 8.282], [4.938, 2.879, 13.463], [5.057, 2.26, 5.94], [9.622, 5.495, 6.319], [9.905, 1.281, 10.671], [7.034, 1.071, 11.163], [3.342, 8.028, 7.567], [1.396, 0.926, 5.212], [5.08, 5.308, 6.508], [1.344, 6.388, 10.787], [7.594, 6.064, 12.451], [7.493, 1.018, 7.604], [1.509, 1.363, 14.178], [7.183, 3.434, 14.689], [1.676, 6.366, 6.107], [4.265, 3.924, 10.334], [7.79, 9.045, 12.827], [10.2, 2.639, 9.809], [4.261, 6.503, 5.709], [3.311, 9.66, 9.631], [8.734, 6.196, 13.476], [0.707, 5.04, 6.456], [10.2, 8.879, 10.766], [0.707, 1.94, 7.484], [3.736, 1.286, 11.116], [5.08, 1.998, 7.553], [6.982, 10.291, 12.17], [9.116, 4.655, 22.249], [2.643, 7.0, 15.784], [5.285, 9.995, 20.036], [3.865, 2.068, 23.354], [7.365, 2.069, 23.356], [9.055, 2.982, 17.634], [5.614, 6.017, 23.729], [0.382, 5.766, 19.6], [9.035, 4.784, 20.095], [2.202, 9.955, 20.151], [5.89, 4.661, 20.101], [4.0, 5.27, 19.414], [0.361, 8.792, 21.973], [9.117, 3.213, 23.778], [3.864, 8.791, 21.97], [2.665, 4.617, 14.208], [9.305, 1.638, 14.955], [3.868, 6.069, 21.77], [6.666, 3.419, 17.201], [7.23, 8.606, 18.867], [7.359, 8.79, 21.971], [9.109, 9.904, 22.256], [7.362, 6.071, 21.77], [9.11, 0.769, 23.728], [3.291, 1.17, 17.982], [10.492, 1.653, 19.73], [5.612, 9.907, 22.259], [7.369, 3.541, 21.962], [2.114, 3.21, 23.772], [7.54, 6.854, 19.614], [0.293, 5.542, 17.67], [7.433, 3.545, 19.167], [8.564, 1.994, 19.846], [0.365, 6.072, 21.769], [5.617, 4.657, 22.247], [5.613, 0.772, 23.735], [0.361, 7.314, 23.359], [4.998, 7.082, 19.419], [3.863, 7.315, 23.359], [1.849, 9.354, 14.93], [9.108, 8.459, 23.783], [3.784, 3.252, 19.292], [7.786, 1.9, 16.174], [1.914, 7.485, 19.474], [7.392, 0.131, 19.446], [0.363, 2.068, 23.352], [2.112, 6.015, 23.725], [3.867, 3.539, 21.96], [2.113, 0.768, 23.726], [0.36, 0.82, 21.769], [3.618, 8.929, 17.521], [4.222, 1.382, 19.668], [7.359, 7.315, 23.36], [9.23, 9.986, 20.186], [2.614, 3.02, 17.537], [2.112, 9.902, 22.254], [3.887, 5.55, 15.376], [3.675, 8.556, 19.5], [2.327, 10.057, 12.36], [9.577, 7.38, 19.577], [1.044, 3.083, 18.972], [6.449, 4.943, 12.686], [3.87, 0.82, 21.771], [2.112, 8.458, 23.781], [0.413, 9.019, 19.204], [0.248, 3.818, 13.531], [7.36, 0.821, 21.772], [0.365, 3.54, 21.958], [5.61, 8.462, 23.788], [2.116, 4.654, 22.247], [9.113, 6.017, 23.727], [5.615, 3.215, 23.774], [3.868, 0.39, 14.412], [2.261, 8.544, 16.47], [5.912, 5.894, 15.74], [1.031, 3.312, 16.247], [10.26, 7.277, 14.859], [4.943, 7.432, 12.088], [6.126, 1.875, 19.388], [1.056, 7.986, 10.957], [6.084, 1.061, 15.49], [3.958, 3.063, 15.945], [4.664, 1.883, 14.894], [0.346, 0.343, 18.408], [10.152, 4.126, 16.878], [10.488, 2.112, 13.81], [7.68, 0.416, 17.522], [0.709, 8.502, 17.251], [6.199, 8.965, 16.24], [3.501, 5.052, 17.472], [2.162, 5.021, 20.22], [7.198, 4.899, 16.33], [8.922, 5.027, 15.893], [7.451, 5.63, 18.078]]}, "structure_after_r2SCAN": {"cell_angstrom": [10.5, 10.5, 29.0], "elements": "O O Si O O O O O O Si Si O Si Si Si O O O Si O O O Si O O O Si Si O O Si O O O Si O Si O O Si O O O O O Si O Si O Si Si O O Si Si Si O O O O O Si O O O O Si Si O O O O Hf O O Hf Hf O O Hf O O O Hf O O O O O O O O O Hf O O O Hf Hf O O Hf O Hf O O Hf O Hf O Hf O O O Hf O Hf Hf O O O O O Hf Hf O Hf Hf Hf Hf O O O O O O Hf O O O O Hf O O O Ge O O Ba Ge O O O O Ge O Ge Ge O O Ba O O Ge O O", "tags": "0111101110000010111110111110000101101110001000100110001101101110110101012112212111112221121122221122211112222121211112222211211211111122112222221111111111111111111111", "positions_angstrom": [[4.499, 5.243, 8.037], [2.214, 2.662, 9.402], [6.577, 3.53, 13.081], [8.086, 9.092, 14.321], [2.647, 6.05, 9.84], [5.368, 9.921, 7.867], [4.418, 6.914, 13.434], [0.234, 10.445, 10.178], [8.105, 6.127, 10.889], [0.792, 3.009, 8.687], [7.914, 2.068, 6.413], [8.447, 5.785, 8.546], [2.76, 0.124, 5.673], [0.438, 2.083, 5.902], [9.136, 6.504, 9.756], [2.792, 8.955, 5.259], [2.302, 3.391, 11.88], [9.368, 8.109, 9.551], [1.742, 4.47, 12.932], [9.304, 9.006, 11.975], [0.069, 5.831, 10.05], [0.823, 3.657, 5.518], [3.515, 10.241, 11.123], [6.03, 1.042, 9.89], [6.845, 7.768, 12.338], [8.445, 0.928, 10.287], [2.473, 0.178, 13.839], [3.788, 9.513, 8.06], [1.086, 4.467, 7.968], [6.609, 2.054, 5.408], [2.963, 7.455, 6.09], [5.053, 6.592, 10.47], [4.731, 3.863, 5.783], [7.177, 2.551, 11.912], [4.16, 5.473, 9.636], [4.02, 1.155, 5.254], [3.195, 2.829, 10.664], [1.495, 5.928, 12.243], [4.676, 9.232, 11.686], [8.201, 5.135, 7.089], [9.337, 1.757, 5.66], [6.716, 5.608, 6.52], [10.137, 1.498, 12.203], [8.079, 3.522, 7.117], [2.84, 0.066, 7.292], [6.01, 0.874, 8.282], [5.074, 2.956, 13.296], [5.057, 2.26, 5.94], [9.622, 5.495, 6.319], [9.95, 1.314, 10.636], [7.104, 1.141, 11.119], [3.342, 8.028, 7.567], [1.396, 0.926, 5.212], [5.08, 5.308, 6.508], [1.377, 6.473, 10.73], [7.648, 6.219, 12.401], [7.493, 1.018, 7.604], [1.659, 1.536, 14.067], [7.325, 3.559, 14.522], [1.676, 6.366, 6.107], [4.297, 3.988, 10.312], [7.866, 9.153, 12.765], [10.191, 2.696, 9.803], [4.261, 6.503, 5.709], [3.312, 9.686, 9.615], [8.78, 6.361, 13.426], [0.707, 5.04, 6.456], [10.253, 8.962, 10.632], [0.707, 1.94, 7.484], [3.775, 1.36, 11.063], [5.08, 1.998, 7.553], [7.029, 10.419, 12.19], [9.31, 4.914, 22.06], [2.788, 7.179, 15.648], [5.478, 10.212, 19.854], [4.059, 2.327, 23.166], [7.559, 2.328, 23.168], [9.205, 3.18, 17.483], [5.808, 6.276, 23.541], [0.572, 6.0, 19.404], [9.22, 5.037, 19.912], [2.414, 10.221, 19.972], [6.083, 4.902, 19.915], [4.179, 5.462, 19.21], [0.555, 9.05, 21.784], [9.312, 3.471, 23.59], [4.059, 9.049, 21.782], [2.737, 4.751, 14.125], [9.441, 1.725, 14.873], [4.063, 6.328, 21.582], [6.811, 3.636, 17.054], [7.42, 8.813, 18.706], [7.553, 9.048, 21.783], [9.303, 10.162, 22.068], [7.557, 6.329, 21.582], [9.304, 1.028, 23.54], [3.477, 1.372, 17.773], [10.664, 1.883, 19.534], [5.806, 10.166, 22.071], [7.563, 3.799, 21.774], [2.308, 3.469, 23.584], [7.744, 7.064, 19.433], [0.458, 5.731, 17.48], [7.606, 3.751, 19.006], [8.742, 2.224, 19.698], [0.559, 6.33, 21.581], [5.811, 4.916, 22.059], [5.808, 1.031, 23.547], [0.556, 7.573, 23.171], [5.158, 7.288, 19.196], [4.057, 7.574, 23.17], [1.926, 9.533, 14.851], [9.303, 8.717, 23.595], [3.952, 3.446, 19.122], [7.912, 2.097, 16.035], [2.093, 7.734, 19.337], [7.567, 0.351, 19.286], [0.557, 2.326, 23.164], [2.307, 6.274, 23.537], [4.061, 3.798, 21.772], [2.307, 1.027, 23.538], [0.555, 1.079, 21.581], [3.76, 9.126, 17.374], [4.392, 1.577, 19.46], [7.554, 7.573, 23.172], [9.418, 10.23, 20.006], [2.784, 3.211, 17.347], [2.307, 10.161, 22.066], [4.02, 5.724, 15.191], [3.856, 8.764, 19.35], [2.37, 10.135, 12.301], [9.765, 7.611, 19.394], [1.225, 3.31, 18.8], [6.519, 5.069, 12.567], [4.065, 1.079, 21.583], [2.307, 8.716, 23.593], [0.592, 9.254, 19.049], [0.292, 3.923, 13.432], [7.554, 1.079, 21.584], [0.559, 3.799, 21.77], [5.804, 8.72, 23.6], [2.311, 4.913, 22.059], [9.307, 6.276, 23.539], [5.81, 3.473, 23.585], [3.993, 0.505, 14.283], [2.396, 8.709, 16.352], [6.053, 6.063, 15.563], [1.171, 3.462, 16.087], [10.398, 7.437, 14.747], [5.011, 7.547, 11.972], [6.3, 2.098, 19.218], [1.1, 8.071, 10.878], [6.211, 1.21, 15.385], [4.124, 3.231, 15.767], [4.795, 2.001, 14.75], [0.55, 0.563, 18.231], [10.307, 4.308, 16.706], [10.601, 2.214, 13.722], [7.833, 0.616, 17.38], [0.847, 8.642, 17.139], [6.342, 9.138, 16.164], [3.65, 5.233, 17.294], [2.352, 5.255, 20.029], [7.356, 5.108, 16.178], [9.073, 5.186, 15.723], [7.638, 5.874, 17.877]]}, "run_times": ["melt and quench of 2 cells with the learned potential PET-MAD, 64 runs (166 atoms): 2,185 to 6,612 s each on 4 vCPUs (AMD EPYC, Intel Xeon).", "r²SCAN relaxation, 128 runs (166 atoms): 106 to 1,053 s each on 16 vCPUs (AMD EPYC, Intel Xeon).", "HSE06 single point, 4 runs (166 atoms): 388 to 528 s each on 16 vCPUs (AMD EPYC)."]}